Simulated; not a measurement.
{"film": "amorphous SiO₂ of ordinary density, built by bond switching", "guest": "Co", "method": "Plane-wave PAW DFT in our DFT code, at Γ, in fixed periodic cells with one added atom of the guest. Many starts were proposed by a learned potential, and r²SCAN found every structure here, with a cutoff of 330 eV, coarse grids and a held total spin. Energies are single points at those structures, with a free spin and the program's search for lower electronic states, in r²SCAN, r²SCAN+rVV10 and PBEsol at 570 eV, and in HSE06 and DD-PBE0 at 510 eV. (The cutoffs are smooth, and the program's warnings quote their upper ends, 10% higher.) Another method may prefer another site, spin or path than r²SCAN's. DD-PBE0 is PBE0 with 1/ε∞ of exact exchange, here 0.47. A full shell with a wide gap was tested for a magnetic state only in r²SCAN. There is no spin–orbit coupling, and no thermal or zero-point term. A cell's highest filled and lowest empty Kohn–Sham levels are given where they lie at the guest, shifted for its images, which can put them outside the gap.", "cells": "The film is modelled by 5 periodic cells, with no surface, which were chosen from 12 for a low energy and a wide gap. Each was built from chosen groups, with no dangling bond, by Wooten, Winer and Weaire's bond switching on our own rough springs, at a chosen 2.2 g/cm³, so its chemistry is assumed, and a deposited film has more defects. The learned potential PET-MAD-S 1.6 then relaxed each, with or without a brief anneal, and kept whichever of 50 or more local disturbances lowered it, and r²SCAN+rVV10 relaxed it to zero stress. This record uses 2 of them.", "check_against_measurements": "We found no measured energy of solution or charge level to check these against. Ten ions' bonds in silica, two silicate glasses and As₂Se₃ were a mean of 3.7% from those in X-ray absorption, and mostly too long, which missed our mark of 3%. The measured ions have compensating charges nearby, which these lack, and six are in a glass of another composition.", "known_errors": "Cells scatter by a median 0.14 eV, and in 10 trials another seed's first search moved the stablest energy by a mean of 0.15 eV (each about 6% of a typical one), and at worst by 0.65 eV. In cells four times as large, 9 energies at charge +1 moved by a mean of 0.02 eV (about 1%), 16 at +2 by 0.10 eV (2%), and 10 at higher charges by 0.25 eV (5%), and at worst by 0.53 eV. About a tenth of charged sites have a potential that is centred away from the guest, and can be further off. VASP's r²SCAN, at the same structures, differed from 21 energies of solution by a mean of 0.04 eV (1.5%). A search twice as hard found a site over 0.1 eV lower for 16 of 81 charges, and ended that much higher for 3. Real films have rarer and deeper sites, and other defects, than a few small cells do, and their density may differ.", "film_alone": {"atoms_in_a_cell": {"Si": 36, "O": 72}, "density_g_per_cm3": 2.27, "r²SCAN_permittivity_at_Γ_as_a_median_of_three_cells": {"static": 3.81, "optical": 2.13}, "gap_at_Γ_eV": {"r²SCAN": 6.45, "r²SCAN+rVV10": 6.32, "PBEsol": 5.72, "HSE06": 7.55, "DD-PBE0": 10.63}}, "definitions": "An energy of solution is that of moving one atom from its own crystal (ferromagnetic hcp Co, relaxed in each semilocal method on a dense mesh), or from the vacuum, to the lowest site found in a cell. Any electrons go to or from the middle of that method's gap. A real contact sets another Fermi level, and each eV higher adds the charge × 1 eV, so a negative energy needn't mean that the metal dissolves. A charge is the whole cell's, and needn't be the guest's oxidation state. Its images are corrected by Kumagai and Oba's scheme. Charges from −1 to +3 were tried. A learned potential relaxed over 100 starts in a cell, in its voids and its bonds, and at each charge r²SCAN relaxed the lowest few and some others. In cell 1 r²SCAN also started from low sites found there for Cu. In cell 2 r²SCAN also started from low sites found there for Ca. The guest replaces no atom, so a slow reaction with the film could end lower. A charge has values only if r²SCAN leaves no loose electron, hole or spin in the film in at least half of the cells, though the film's own bonds may take up or give a pair of electrons. A level under 0 or over the gap lies in a band. Two of the film's atoms count as bonded up to 0.33 Å over their covalent radii's sum, unless both are Si, Ge, B or P and they share two or more N, O or C neighbours. A bond is listed as broken or made only if their distance also changes by over 0.5 Å, and a metal's contacts with metals, Si or Ge aren't listed.", "stablest_charge_at_mid-gap": {"r²SCAN": "+1", "r²SCAN+rVV10": "+1", "PBEsol": "+1", "HSE06": "+1", "DD-PBE0": "+1"}, "its_mean_energy_of_solution_eV": {"from_its_crystal": {"r²SCAN": 2.5, "r²SCAN+rVV10": 2.44, "PBEsol": 3.46}, "from_the_free_atom": {"r²SCAN": -2.12, "r²SCAN+rVV10": -2.45, "PBEsol": -2.36, "HSE06": -1.86, "DD-PBE0": -1.91}}, "references'_moments_μB": {"the_free_atom": 3.0, "an_atom_of_its_crystal": {"r²SCAN": 1.8, "r²SCAN+rVV10": 1.7, "PBEsol": 1.6}}, "mean_charge_levels_over_the_valence_edge_eV": {"r²SCAN": {"+3/+2": -1.47, "+2/+1": 1.83, "+1/0": 4.07, "0/−1": 4.78}, "r²SCAN+rVV10": {"+3/+2": -1.46, "+2/+1": 1.83, "+1/0": 4.07, "0/−1": 4.74}, "PBEsol": {"+3/+2": -1.35, "+2/+1": 1.38, "+1/0": 3.13, "0/−1": 4.76}, "HSE06": {"+3/+2": -1.18, "+2/+1": 2.9, "+1/0": 5.28, "0/−1": 5.51}, "DD-PBE0": {"+3/+2": -0.24, "+2/+1": 5.19, "+1/−1": 7.54}}, "methods_agree_on": {"the_stablest_charge": true, "the_sign_from_its_crystal": true, "the_sign_from_the_free_atom": true}, "by_charge": {"−1": {"mean_from_its_crystal_eV": {"r²SCAN": 4.9, "r²SCAN+rVV10": 4.94, "PBEsol": 5.64}, "mean_from_the_free_atom_eV": {"r²SCAN": 0.28, "r²SCAN+rVV10": 0.04, "PBEsol": -0.18, "HSE06": 1.37, "DD-PBE0": 2.53}, "r²SCAN_lowest_sites": {"cell 1": {"from_its_crystal_eV": 5.04, "charge_correction_in_that_eV": 0.29, "film's_bonds_changed": {"broken": {"Si–O": 1}, "made": {"Si–O": 1}}, "neighbours_Å": "O 2.02, Si 2.25", "guest's_Bader_charge_e": 0.24, "cell's_moment_μB": 2.0, "guest's_Hirshfeld_moment_μB": 1.97, "highest_filled_level": {"over_the_film's_valence_edge_eV": 4.55, "share_on_the_guest": 0.96}, "lowest_empty_level": {"over_the_film's_valence_edge_eV": 6.74, "share_on_the_guest": 0.67}, "atoms_within_3.6_Å_of_the_guest_xyz": "O -0.19 -1.66 -1.13; Si 0.05 2.24 -0.12; Si -1.75 -2.01 -1.56; O 2.36 -2.01 -0.66; O -2.75 -1.59 -0.38; Si 1.12 -2.63 -1.48; O -1.29 2.84 -0.87; O 1.35 2.78 -0.99; O 0.25 3.11 1.30"}, "cell 2": {"from_its_crystal_eV": 4.76, "charge_correction_in_that_eV": 0.41, "film's_bonds_changed": {"broken": {"Si–O": 1}}, "neighbours_Å": "O 1.86, Si 2.16, O 2.29", "guest's_Bader_charge_e": 0.41, "cell's_moment_μB": 2.0, "guest's_Hirshfeld_moment_μB": 1.89, "highest_filled_level": {"over_the_film's_valence_edge_eV": 5.71, "share_on_the_guest": 0.9}, "atoms_within_3.6_Å_of_the_guest_xyz": "O -1.14 0.13 -1.47; Si 1.53 -1.50 0.30; O 1.78 1.44 -0.12; Si -1.92 -0.98 -2.25; O 1.62 -2.46 -1.05; Si 3.07 0.75 0.63; O -2.86 -1.16 0.91; O 3.10 -0.83 0.36; O -0.02 3.08 -1.22; Si 1.54 2.89 -0.80; O -0.95 -2.23 2.37; O 1.51 -2.71 1.47; O -1.30 3.17 1.07"}}}, "0": {"mean_from_its_crystal_eV": {"r²SCAN": 3.35, "r²SCAN+rVV10": 3.35, "PBEsol": 3.74}, "mean_from_the_free_atom_eV": {"r²SCAN": -1.28, "r²SCAN+rVV10": -1.54, "PBEsol": -2.08, "HSE06": -0.36, "DD-PBE0": 0.48}, "r²SCAN_lowest_sites": {"cell 1": {"from_its_crystal_eV": 3.81, "film's_bonds_changed": {"broken": {"Si–O": 1}}, "neighbours_Å": "O 1.75, O 2.02, Si 2.18, O 2.44", "guest's_Bader_charge_e": 0.52, "cell's_moment_μB": 1.0, "guest's_Hirshfeld_moment_μB": 1.11, "highest_filled_level": {"over_the_film's_valence_edge_eV": 2.95, "share_on_the_guest": 0.82}, "lowest_empty_level": {"over_the_film's_valence_edge_eV": 4.98, "share_on_the_guest": 0.51}, "atoms_within_3.6_Å_of_the_guest_xyz": "O -0.46 1.20 -1.19; O -0.28 -1.83 0.80; Si -0.64 1.10 1.78; O -0.41 -1.71 -1.69; Si -1.39 -2.09 -0.44; O -1.47 -0.14 2.47; O -2.72 -1.19 -0.30; Si -0.48 2.76 -1.43; O 0.49 1.68 2.81; O -1.80 2.26 1.76; O 2.27 -1.70 -1.92; Si 0.23 -2.70 2.11; Si 0.90 -2.49 -2.29"}, "cell 2": {"from_its_crystal_eV": 2.88, "film's_bonds_changed": {"broken": {"Si–O": 1}}, "neighbours_Å": "O 1.75, O 1.90, Si 2.15", "guest's_Bader_charge_e": 0.35, "cell's_moment_μB": 1.0, "guest's_Hirshfeld_moment_μB": 1.08, "highest_filled_level": {"over_the_film's_valence_edge_eV": 3.26, "share_on_the_guest": 0.88}, "lowest_empty_level": {"over_the_film's_valence_edge_eV": 5.51, "share_on_the_guest": 0.49}, "atoms_within_3.6_Å_of_the_guest_xyz": "O -1.27 -1.05 -0.61; O 1.40 1.25 0.30; Si 1.31 -1.64 0.48; O -0.38 2.79 -0.82; Si 1.19 2.71 -0.43; O 2.80 -0.94 0.68; Si 2.79 0.64 1.02; O 1.36 -2.69 -0.74; Si -2.25 -1.44 -1.78; O 1.04 -2.62 1.76; O -1.65 2.82 1.44"}}}, "+1": {"mean_from_its_crystal_eV": {"r²SCAN": 2.5, "r²SCAN+rVV10": 2.44, "PBEsol": 3.46}, "mean_from_the_free_atom_eV": {"r²SCAN": -2.12, "r²SCAN+rVV10": -2.45, "PBEsol": -2.36, "HSE06": -1.86, "DD-PBE0": -1.91}, "r²SCAN_lowest_sites": {"cell 1": {"from_its_crystal_eV": 2.43, "charge_correction_in_that_eV": 0.42, "film's_bonds_changed": "none", "neighbours_Å": "O 2.05, O 2.06, O 2.09, O 2.22", "guest's_Bader_charge_e": 0.82, "cell's_moment_μB": 2.0, "guest's_Hirshfeld_moment_μB": 1.91, "highest_filled_level": {"over_the_film's_valence_edge_eV": 3.04, "share_on_the_guest": 0.92}, "atoms_within_3.6_Å_of_the_guest_xyz": "O 0.21 1.87 0.82; O 0.60 0.00 -1.98; O -1.92 -0.38 0.73; O -0.30 -2.01 -0.89; Si 0.22 -1.56 -2.34; Si -2.81 0.76 -0.05; O -2.58 0.71 -1.64; Si 0.03 -3.15 0.23; Si 1.63 2.21 1.59; O -0.98 -2.72 1.41; Si -2.37 -1.92 1.16; Si -1.03 2.99 0.85; O -2.38 2.22 0.45; Si 0.73 1.32 -2.95; O 1.59 -2.94 0.57; O 2.89 1.84 0.68; O -0.63 2.19 -2.74"}, "cell 2": {"from_its_crystal_eV": 2.58, "charge_correction_in_that_eV": 0.41, "film's_bonds_changed": "none", "neighbours_Å": "O 2.18, O 2.20, O 2.24, O 2.28, O 2.39", "guest's_Bader_charge_e": 0.82, "cell's_moment_μB": 2.0, "guest's_Hirshfeld_moment_μB": 1.91, "highest_filled_level": {"over_the_film's_valence_edge_eV": 3.05, "share_on_the_guest": 0.92}, "atoms_within_3.6_Å_of_the_guest_xyz": "O 1.69 -1.13 -0.80; O -0.33 0.14 2.17; O 1.29 1.83 0.02; O -2.07 0.77 0.56; O -0.67 -2.00 -1.13; Si 0.82 -2.53 -0.70; Si -1.95 0.46 2.17; Si 0.23 3.06 0.12; O -1.03 2.78 -0.84; Si 2.74 -0.09 -1.57; O 0.65 -3.03 0.83; Si -2.42 2.10 -0.33; O 1.91 0.95 -2.52; O -0.23 2.96 1.65; Si 0.60 -0.60 3.31; Si 2.90 2.03 0.35"}}}, "+2": {"mean_from_its_crystal_eV": {"r²SCAN": 3.9, "r²SCAN+rVV10": 3.77, "PBEsol": 4.94}, "mean_from_the_free_atom_eV": {"r²SCAN": -0.73, "r²SCAN+rVV10": -1.12, "PBEsol": -0.88, "HSE06": -0.98, "DD-PBE0": -1.79}, "r²SCAN_lowest_sites": {"cell 1": {"from_its_crystal_eV": 3.79, "charge_correction_in_that_eV": 1.67, "film's_bonds_changed": "none", "neighbours_Å": "O 1.99, O 2.01, O 2.05, O 2.11, O 2.27", "guest's_Bader_charge_e": 1.42, "cell's_moment_μB": 3.0, "guest's_Hirshfeld_moment_μB": 2.68, "highest_filled_level": {"over_the_film's_valence_edge_eV": -1.48, "share_on_the_guest": 0.8}, "lowest_empty_level": {"over_the_film's_valence_edge_eV": 0.89, "share_on_the_guest": 0.88}, "atoms_within_3.6_Å_of_the_guest_xyz": "O 0.77 -0.11 -1.83; O 0.36 1.72 0.98; O -1.68 -0.46 1.07; O 0.00 -2.02 -0.60; O -1.81 0.87 -1.06; Si -2.58 0.76 0.38; Si 0.48 -1.72 -2.14; Si 1.03 1.21 -2.84; Si 1.80 2.06 1.79; Si -2.12 -2.05 1.44; Si -0.84 2.93 1.22; Si 0.30 -3.25 0.47; O -2.27 2.18 1.06; O -0.69 -2.79 1.66; O -0.32 2.11 -2.78; Si -1.84 1.60 -2.55; O 3.06 1.62 0.91"}, "cell 2": {"from_its_crystal_eV": 4.01, "charge_correction_in_that_eV": 1.67, "film's_bonds_changed": "none", "neighbours_Å": "O 2.01, O 2.01, O 2.03, O 2.10", "guest's_Bader_charge_e": 1.42, "cell's_moment_μB": 3.0, "guest's_Hirshfeld_moment_μB": 2.69, "lowest_empty_level": {"over_the_film's_valence_edge_eV": 0.78, "share_on_the_guest": 0.89}, "atoms_within_3.6_Å_of_the_guest_xyz": "O 0.22 1.83 -0.79; O 0.50 -0.95 -1.70; O -1.54 0.14 1.31; O 0.83 -0.46 1.87; O -0.58 -2.56 -0.05; Si -0.69 -0.58 2.55; O 2.39 0.83 -1.35; Si 1.86 2.17 -0.60; Si -0.44 -2.37 -1.68; Si 1.59 0.05 -2.54; O 2.03 2.16 0.99; Si -0.94 3.02 -0.76; O -1.36 2.96 0.78; O -1.16 -2.10 2.50; Si 2.42 -0.77 2.37; Si -3.21 0.51 1.29; O -1.89 -1.95 -2.21; O -3.44 0.75 -0.27"}}}, "+3": {"mean_from_its_crystal_eV": {"r²SCAN": 8.59, "r²SCAN+rVV10": 8.39, "PBEsol": 9.14}, "mean_from_the_free_atom_eV": {"r²SCAN": 3.96, "r²SCAN+rVV10": 3.5, "PBEsol": 3.32, "HSE06": 3.98, "DD-PBE0": 3.76}, "r²SCAN_lowest_sites": {"cell 1": {"from_its_crystal_eV": 8.4, "charge_correction_in_that_eV": 3.15, "film's_bonds_changed": "none", "neighbours_Å": "O 1.98, O 1.99, O 2.04, O 2.08, O 2.20", "guest's_Bader_charge_e": 1.51, "cell's_moment_μB": 4.0, "guest's_Hirshfeld_moment_μB": 2.79, "atoms_within_3.6_Å_of_the_guest_xyz": "O 0.80 -0.12 -1.81; O 0.38 1.68 0.99; O -1.65 -0.47 1.10; O 0.05 -2.01 -0.56; O -1.75 0.84 -1.02; Si -2.55 0.75 0.41; Si 0.52 -1.74 -2.11; Si 1.07 1.19 -2.82; Si -0.81 2.92 1.24; Si -2.08 -2.06 1.48; Si 1.83 2.03 1.81; O -2.24 2.17 1.07; Si 0.33 -3.27 0.51; O -0.66 -2.80 1.69; O -0.29 2.09 -2.76; Si -1.81 1.58 -2.52; O 3.09 1.60 0.92"}, "cell 2": {"from_its_crystal_eV": 8.78, "charge_correction_in_that_eV": 3.49, "film's_bonds_changed": {"broken": {"Si–O": 1}, "made": {"Si–O": 1}}, "neighbours_Å": "O 1.71, O 1.99, O 2.07, O 2.16, O 2.20", "guest's_Bader_charge_e": 1.63, "cell's_moment_μB": 4.0, "guest's_Hirshfeld_moment_μB": 2.94, "lowest_empty_level": {"over_the_film's_valence_edge_eV": -1.5, "share_on_the_guest": 0.67}, "atoms_within_3.6_Å_of_the_guest_xyz": "O 1.58 -0.54 -0.36; O -0.17 0.34 1.96; O -1.00 0.40 -1.76; O 0.58 2.05 0.37; O -1.55 -1.33 0.81; Si 0.55 1.85 2.02; Si -1.19 -0.91 2.37; Si 0.19 0.92 -2.80; O 1.25 1.83 -2.04; Si 1.63 2.73 -0.73; Si -2.55 -0.31 -2.02; O -2.33 -1.83 -1.51; Si 3.18 -0.94 -0.76; Si -2.33 -2.57 -0.07; O 0.82 -0.39 -3.45"}}}}, "doubts": ["Some of these results are doubtful; see the notes after them."], "notes_on_the_results": {"doubts": ["At charge 0 in cell 1, the state in DD-PBE0 has a moment of about 3 μB, but the structure was found with 1.", "At charge +3 in cell 1, in r²SCAN, r²SCAN+rVV10, PBEsol, HSE06 and DD-PBE0, a hole lies in the film, or in a new bond between its anions.", "At charge +3 in cell 1, the program questions the state or energy in HSE06 (gap_may_close)."]}, "run_times": ["the guest's starting places, by geometry alone, 2 runs: 18 to 38 s each on 4 vCPUs (Intel Xeon).", "relaxations with a learned potential, and not DFT, 20 runs (109 atoms): 6 to 25 s each on one shared H100.", "relaxations at each charge, in r²SCAN at the searches' cutoff, in our DFT code, 2 runs (109 atoms): 4,256 to 4,689 s each on 16 vCPUs (Intel Xeon 6975P-C).", "relaxations at each charge, in r²SCAN at the searches' cutoff, in our DFT code, 10 runs (109 atoms): 277 to 1,059 s each on 4 vCPUs (AMD EPYC 9755).", "single points in r²SCAN, then r²SCAN+rVV10, then PBEsol, with the search for lower states, in our DFT code, 12 runs (108 to 109 atoms): 51 to 1,020 s each on 8 vCPUs (AMD EPYC, AMD EPYC 9755, Intel Xeon).", "single points in HSE06, then DD-PBE0, with the search for lower states, in our DFT code, 2 runs (108 atoms): 14 to 21 s each on one H200.", "relaxations of the film with the guest taken out, in r²SCAN at the searches' cutoff, in our DFT code, 2 runs (108 atoms): 285 to 858 s each on 4 vCPUs (AMD EPYC 9755, Intel Xeon).", "single points in HSE06, then DD-PBE0, with the search for lower states, in our DFT code, 7 runs (109 atoms): 40 to 68 s each on one H100.", "single points in HSE06, then DD-PBE0, with the search for lower states, in our DFT code, 3 runs (109 atoms): 1,321 to 2,506 s each on 16 vCPUs (AMD EPYC 9755, Intel Xeon).", "the free atom in r²SCAN, in our DFT code (1 atoms): 367 s on 8 vCPUs (AMD EPYC).", "the free atom in r²SCAN+rVV10, in our DFT code (1 atoms): 169 s on 8 vCPUs (AMD EPYC).", "the free atom in PBEsol, in our DFT code (1 atoms): 37 s on 8 vCPUs (AMD EPYC).", "the free atom in HSE06, in our DFT code (1 atoms): 197 s on 8 vCPUs (AMD EPYC).", "the free atom in DD-PBE0, in our DFT code (1 atoms): 242 s on 8 vCPUs (AMD EPYC).", "the guest's own crystal, relaxed in r²SCAN, in our DFT code (2 atoms): 24 s on 8 vCPUs (AMD EPYC).", "the guest's own crystal, relaxed in r²SCAN+rVV10, in our DFT code (2 atoms): 17 s on 8 vCPUs (AMD EPYC).", "the guest's own crystal, relaxed in PBEsol, in our DFT code (2 atoms): 10 s on 8 vCPUs (AMD EPYC)."]}